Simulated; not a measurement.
{"formula": "TiV2W2", "space_group": "P2_1/m", "property": "magnetic ground state among collinear orders", "method": {"name": "r²SCAN", "program": "dft", "known_error": "On metals of V to Ni other than oxides and halides in our tests, it told rightly whether a magnet has a net moment or is an antiferromagnet in 82 of 96, made strong magnets' net moments 14% too large on average, and gave moments to 13 of 22 that have no magnetic order. Its competing phases and elements may have used any of our builds. Put on one zero, their energies agreed within 0.13 meV per atom in nine of ten, but about one magnetic run in fifty ended in another state."}, "notes": ["The moments are spins alone, and a site's is that within a sphere whose radius is about 0.4 of its atom's shortest bond.", "A label such as V1 counts that element's sites, in the structure's order.", "The values with spin–orbit coupling rest on a further run, with no atom moved and the spins started along c. All the others leave it out.", "Plain r²SCAN's moments in the antiferromagnetic metals that we tested were about right where the measured ones are large, but 1 to 2 μB too high where those are about 2 μB or less. Plain r²SCAN also gives moments, small or large, to many metals that have no magnetic order."], "caution": "Some of these results are doubtful; see the notes after them.", "structure": {"cell": {"a": 5.146, "b": 4.39, "c": 6.782, "beta": 102.55}, "sites": [["Ti", "2e", 0.2438, 0.25, 0.253], ["V", "2e", 0.0571, 0.25, 0.8454], ["V", "2e", 0.8363, 0.25, 0.4514], ["W", "2e", 0.4446, 0.25, 0.651], ["W", "2e", 0.6568, 0.25, 0.0449]], "relaxed_in": "r²SCAN", "starting_structure": "a calculated one from the Alexandria database"}, "values": {"magnetic_order": "antiferromagnetic", "kind_of_order_is_decided_in_this_method": true, "net_moment_μB_per_formula_unit": 0.0, "site_moments_μB": {"V1": [0.79, -0.79], "V2": [0.15, -0.15]}, "with_spin_orbit": {"sizes_of_spin_moments_μB": {"V": {"from": 0.16, "to": 0.75}}}, "without_it_on_the_same_k_points": {"sizes_of_spin_moments_μB": {"V": {"from": 0.16, "to": 0.76}}}, "list_of_orders": [{"order": "the ground state's order (spins opposed in all of the V1–V2 pairs at 2.67 Å, none of the V2–V2 pairs at 2.75 Å, all of the V1–V1 pairs at 3.16 Å, none at 5.11 Å and all at 5.13 Å)", "energy_meV_per_magnetic_atom": -8.2}, {"order": "spins opposed in none of the V1–V1 pairs at 3.16 Å, all of the Ti–V1 pairs at 4.34 Å, all of the V1–V1 pairs at 5.11 Å and all at 5.13 Å (0.2 μB on Ti and 0.6 μB on only half of the V)", "energy_meV_per_magnetic_atom": -7.3}, {"order": "spins opposed in none of the V1–V2 pairs at 2.67 Å, all of the V2–V2 pairs at 2.75 Å, all of the V1–V1 pairs at 3.16 Å, all at 5.11 Å and all at 5.13 Å", "energy_meV_per_magnetic_atom": -6.2}, {"order": "parallel spins (0.2 μB on Ti and 0.5 μB on only half of the V)", "energy_meV_per_magnetic_atom": 0}]}, "ground_state": {"method": "r²SCAN", "program": "dft", "energy_above_hull_meV_per_atom": 51}, "notes_on_the_results": {"notes": ["By their coarse meshes of k-points, the list's energies can be several meV off.", "Spins are opposed in all of the V1–V1 pairs at 3.18 Å and in none at 4.39 Å. The spins form (1 0 −1) layers 1.9 to 2.6 Å apart, two up and two down.", "This is the lowest state found from 13 collinear starts. The list's distances and energies, per magnetic atom, are from rougher runs with fewer k-points, on the structure relaxed from parallel spins. With the two compared states relaxed and with the full k-points, this state lies 10.9 meV per magnetic atom below parallel spins. The list leaves out further states, from −1.1 up. The atoms that count as magnetic here are half of the V."]}}